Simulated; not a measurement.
{"formula": "CaZrF6", "space_group": "Cmme", "property": "relaxed structure and formation energy", "method": {"name": "r²SCAN", "program": "dft", "known_error": "On oxides and halides in our tests, it missed measured formation enthalpies by 0.07 eV per atom and volumes by 1% on average. Its competing phases and elements may have used any of our builds. Put on one zero, their energies agreed within 0.13 meV per atom in nine of ten, but about one magnetic run in fifty ended in another state."}, "notes": ["The hull is built from a list of measured and predicted phases of these elements, in the same method. Most of those were relaxed by a learned potential and then loosely by DFT, which in a few left the potential's cell as it was.", "In our tests the cohesive energies of 22 transition metals missed by 0.4 eV per atom on average, and a compound carries its elements' errors in proportion.", "A label such as F1 counts that element's sites, in the structure's order.", "The formation energy is relative to fcc Ca, ω-Zr (lower in r²SCAN than its usual form) and F₂ molecules.", "The gap of a halide in r²SCAN is typically 25 to 35% too narrow, by our tests."], "caution": "Some of these results are doubtful; see the notes after them.", "structure": {"cell": {"a": 7.502, "b": 10.551, "c": 5.171}, "sites": [["Ca", "4g", 0, 0.25, 0.4692], ["Zr", "4a", 0.25, 0, 0], ["F", "8m", 0, 0.0845, 0.1594], ["F", "16o", 0.1818, 0.1289, 0.7291]], "relaxed_in": "r²SCAN", "before_relaxation": {"source": "a calculated one from the Open Quantum Materials Database", "space_group": "Cmme", "cell": {"a": 7.413, "b": 10.533, "c": 5.05}, "sites": [["Ca", "4g", 0, 0.25, 0.4623], ["Zr", "4a", 0.25, 0, 0], ["F", "8m", 0, 0.083, 0.1684], ["F", "16o", 0.1806, 0.1319, 0.7265]]}}, "values": {"formation_energy_eV_per_atom": -4.131, "energy_above_hull_meV_per_atom": 18, "cohesive_energy_eV_per_atom": 5.76, "band_gap_eV": 7.1, "gap_is_direct": true, "least_direct_gap_eV": 7.1, "density_g_per_cm3": 3.98, "volume_Å3_per_atom": 12.79, "magnetic_order": "none", "dimensions_of_bonding": 3, "is_polar": false, "nearest_neighbours_Å": {"Zr–F": 2.02, "Ca–F": 2.3}, "neighbours": {"Ca": "10 F (4 at 2.30, 2 at 2.37 and 4 at 2.90 Å)", "Zr": "8 F (4 at 2.02 and 4 at 2.23 Å) [distorted ZrF₈ triangular dodecahedron]", "F1": "2 Zr at 2.23 Å and 1 Ca at 2.37 Å", "F2": "1 Zr at 2.02 Å and 2 Ca at 2.30 and 2.90 Å"}, "shortest_distances_of_other_pairs_Å": {"Zr–Zr": 3.75, "Ca–Ca": 3.76}, "lowest_mixture_of_other_formulas": [{"formula": "Ca5Zr3F22", "space_group": "P2_12_12", "share_of_atoms": 0.75, "formation_energy_eV_per_atom": -4.177, "structure_is_from": "the Materials Project"}, {"formula": "ZrF4", "space_group": "P2_1/c", "share_of_atoms": 0.25, "formation_energy_eV_per_atom": -4.045, "structure_is_from": "the Materials Project"}], "energy_above_that_mixture_meV_per_atom": 13}, "notes_on_the_results": {"notes": ["A learned potential took the relaxation's first steps, and DFT finished it. Its relaxation looked for no distortion of lower symmetry, except any that an order of spins or orbitals brings. A separate calculation of its harmonic phonons, in the same method, gave an imaginary mode. That may mean that the crystal would distort at 0 K. These values are for the structure as given.", "Through its 10 F, Ca shares faces with 2 Ca, edges with 4 Zr, and corners with 4 Zr. Through its 8 F, Zr shares edges with 4 Ca and 2 Zr, and corners with 4 Ca.", "The crystal lies 18 meV per atom above another structure of this formula, one from our own calculations in space group P2_1/m. That structure has a formation energy of −4.149 eV per atom and 12.0 Å³ per atom, and is listed with 16 atoms in its primitive cell. On its own mesh of k-points, that structure's gap is 6.8 eV in r²SCAN.", "The relaxed crystal is itself among the listed phases, one built by analogy with a form of BaZrF₆.", "No moments survive from a start with parallel spins.", "The band gap is direct, at the zone-boundary point k = (0, 1, 0). Here k is in the reciprocal axes of the conventional cell."]}, "run_times": {"relaxation_and_ground_state": ["The learned potential PET-MAD, first guess at the structure, which DFT may not use (16 atoms): 17 s on 4 vCPUs (AMD EPYC).", "r²SCAN single point, 2 runs (16 atoms): 15 s (54 k-points, spin-polarised) and 18 s (192 k-points) on 4 vCPUs (AMD EPYC).", "r²SCAN relaxation (16 atoms, 54 k-points, 5 steps): 14 s on 4 vCPUs (AMD EPYC).", "r²SCAN single point with band energies (16 atoms, 54 k-points, bands at 70 k-points): 8 s on 16 vCPUs (AMD EPYC).", "r²SCAN single point with band energies (16 atoms, 54 k-points, bands at 4 k-points): 9 s on 4 vCPUs (AMD EPYC).", "Together these used 7.0 vCPU-minutes."]}}